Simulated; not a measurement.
{"formula": "LiCr2PaO8", "space_group": "I-4m2", "property": "electric field gradients and quadrupole couplings", "method": {"name": "r²SCAN", "program": "dft", "known_error": "In our tests on 74 crystals, none a known magnet or with a U, 83 quadrupole couplings lay typically 10% from the measured ones, but small ones can be far off, and in four salts with nearly degenerate d orbitals Fe's Mössbauer splittings were mostly 1.6 to 3 times too large."}, "notes": ["The gradients are for atoms at rest. Vzz is the tensor's principal value of largest size. A coupling is the size of eQVzz/h, for the isotope's tabulated quadrupole moment Q (Stone, IAEA, INDC(NDS)-0833, 2021). A site's number counts its element's sites in the structure's order.", "Spin–orbit coupling is left out, which can move the gradients at and beside Pa. In our tests it moved some heavy elements' by next to nothing, and Bi's in Bi₂Se₃ by over half.", "The gradients are those of the magnetic state, whose order, uneven filling of the orbitals or slight distortion can give a site a gradient or an asymmetry that the structure's symmetry forbids. Where it makes a site's atoms differ, the largest is given. An NQR line leaves out the hyperfine field of that order, which would split it.", "The remaining notes are on the crystal's structure and ground state.", "Few compounds of Pa have been made, so a missing competing phase is likelier than usual.", "r²SCAN can choose the wrong magnetic order, or give one to a crystal that really has none."], "caution": "Some of these results are doubtful; see the notes after them.", "structure": {"cell": {"a": 6.917, "c": 6.383}, "sites": [["Li", "2a", 0, 0, 0], ["Cr", "2b", 0, 0, 0.5], ["Cr", "2c", 0, 0.5, 0.25], ["Pa", "2d", 0, 0.5, 0.75], ["O", "8i", 0.2018, 0, 0.3357], ["O", "8i", 0.3146, 0, 0.911]], "relaxed_in": "r²SCAN", "starting_structure": "a calculated one from the Alexandria database"}, "values": {"sites": {"Li": {"Vzz_1e21_V_per_m2": 0.043, "asymmetry": 0.0, "Vzz_axis": "along c", "isotope": "7Li", "quadrupole_coupling_size_MHz": 0.041, "highest_NQR_line_MHz": 0.021}, "Cr1": {"Vzz_1e21_V_per_m2": -1.73, "asymmetry": 0.0, "isotope": "53Cr", "quadrupole_coupling_size_MHz": 6.29, "highest_NQR_line_MHz": 3.15}, "Cr2": {"Vzz_1e21_V_per_m2": -2.01, "asymmetry": 0.0, "isotope": "53Cr", "quadrupole_coupling_size_MHz": 7.3, "highest_NQR_line_MHz": 3.65}, "Pa": {"Vzz_1e21_V_per_m2": null}, "O1": {"Vzz_1e21_V_per_m2": 4.73, "asymmetry": 0.12, "isotope": "17O", "quadrupole_coupling_size_MHz": 2.93, "highest_NQR_line_MHz": 0.876}, "O2": {"Vzz_1e21_V_per_m2": 3.15, "asymmetry": 0.93, "isotope": "17O", "quadrupole_coupling_size_MHz": 1.95, "highest_NQR_line_MHz": 0.523}}}, "ground_state": {"method": "r²SCAN", "program": "dft", "energy_above_hull_meV_per_atom": 85, "magnetic_order": "antiferromagnetic"}, "notes_on_the_results": {"notes": ["In 10²¹ V/m², Vzz comes out as +63.2 (asymmetry 0.00) at Pa. That isn't given as a value, since the f shell may be partly filled, and this calculation can't be relied on for which of its orbitals are filled.", "Where the asymmetry is near 1, Vzz's sign and axis say little.", "The remaining notes are on the crystal's structure and ground state.", "Without a U, the gap in r²SCAN of a compound with moments on an open d shell can be several times too narrow."]}, "run_times": {"this_property": ["r²SCAN single point with electric field gradients (24 atoms, 128 k-points, spin-polarised): 29 s on 16 vCPUs (Intel Xeon)."]}}